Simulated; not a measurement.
{"title": "A matched pair for the selective deposition of Ru: Ru(EtCp)₂, with Si(nPr)(OMe)₃ as the inhibitor, on Cu(111) and on SiOCH", "precursor": "Ru(EtCp)₂ [bis(ethylcyclopentadienyl)ruthenium]", "inhibitor": "Si(nPr)(OMe)₃ [trimethoxy(propyl)silane]", "series": ["Selective deposition: Ru(EtCp)₂ [bis(ethylcyclopentadienyl)ruthenium], after Si(nPr)(OMe)₃ [trimethoxy(propyl)silane], on two surfaces. The first is each member in turn, and the second is methylated amorphous SiO₂ (a model of SiOCH), with 2.8 Si–CH₃ and 1.4 OH per nm²", "Selective deposition: each precursor, after Si(nPr)(OMe)₃ [trimethoxy(propyl)silane], on two surfaces. The first is bare Cu(111), and the second is methylated amorphous SiO₂ (a model of SiOCH), with 2.8 Si–CH₃ and 1.4 OH per nm²", "Selective deposition: Ru(EtCp)₂ [bis(ethylcyclopentadienyl)ruthenium], after each inhibitor, on two surfaces. The first is bare Cu(111), and the second is methylated amorphous SiO₂ (a model of SiOCH), with 2.8 Si–CH₃ and 1.4 OH per nm²"], "method": "Plane-wave PAW DFT, on periodic slabs. Learned potentials quenched any glass and proposed the poses and paths, and r²SCAN+rVV10 refined the lowest, so it gives the structures, bond lengths and charges. The other functionals' energies are single points on those structures, with hybrids only where the slab has a gap. A lower pose or path may exist, and only a few sorts of first reaction were searched. On a layer those were up to three sorts at what is left of the surface, and one attack on the inhibitor.", "known_errors": "Such calculations failed our test of whether they predict a measured selectivity. A kinetic rule, which we fixed beforehand, turned their energies into a call of growth on one surface, on the other, or with no selectivity. It was right for 22 of 50 published cases (44%), where always saying “no selectivity” is right for 25. Of the 25 selective cases it got 6 and had 3 backwards, and it called 9 of the other 25 selective. Where all the functionals agreed it was right for 19 of 38. On 24 further cases it got 11, as does that same guess. This tests the slabs, the energies and that rule together, and says nothing of any one energy's accuracy. The simpler comparisons of rates that are given here weren't tested themselves, and neither they nor the methods' agreement should be read as a forecast of whether or where a film grows. Each surface is one small, ideal patch, which is taken to stay as it is. A rate is that of the most reactive site that was found, however scarce, so a face with few such sites can seem as reactive as one with many. Steps, grain boundaries, dirt, later reactions, the precursor's decomposition in the gas and the growth of nuclei are left out, so a ratio of first steps' rates isn't a film's selectivity. This method's transition states missed our check against measurements: r²SCAN+rVV10 put 18 of 19, mostly of small molecules on silicon and metals, lower against the gas than experiments do, and was off by 0.38 eV on average (76% of their mean size, or 3.7 decades in a rate at 250 °C), and rev-vdW-DF2 by 0.30 eV (59%). A second check judged r²SCAN+rVV10's mean errors by pass marks that we fixed beforehand. Its measurements are mostly of small molecules, and its desorptions mostly of weakly bound ones, near 200 K. The 55 free-energy barriers to desorption from metals were 22% off, mostly too high, which passes, but is no better than guessing one value for all (rev-vdW-DF2 was 30% off, mostly too low, and misses). Without Au and Ag r²SCAN+rVV10's error is 32%, which would miss. The 31 on bare oxides and graphite were 18% off, which passes (rev-vdW-DF2 was 29% off, and misses). The 20 prefactors of desorption were 1.5 decades off, mostly too high, which only just passes, but is no better than guessing one value for all. The 16 free-energy barriers to a first reaction on metals were 26% off, mostly too low, which misses (rev-vdW-DF2 was 26% off, mostly too low, and misses). The 14 free-energy barriers to a layer's decomposition on metals were 51% off, mostly too high, which misses, and is no better than guessing one value for all (rev-vdW-DF2 was 50% off, and misses). The worst was four times too high, in a perfect layer that left its fragments no free site, and 3 more layers gave no value. The 10 chances that a precursor reacts at a collision were 4.2 decades off, too high in 8, which misses, and is no better than guessing one value for all (rev-vdW-DF2 was 4.0 decades off, too high in 8, and misses). About half of those references are our estimates from the dose that saturates a face, whereas the calculation is for its best site. The 12 chances that H₂ or CH₄ reacts at a collision with a metal were 1.6 decades off, too high in 12, which passes (rev-vdW-DF2 was 1.0 decades off, too high in 10, and passes). The 43 full layers' densities were 27% off, which misses. On metals the outcome was right for 42 of 43 molecules that react on heating, and 18 of 27 that leave whole, which misses. Another 5 of its slowest cases hadn't ended. No rate was checked for a precursor of Mo, Ru or Hf, on a native oxide, or for any precursor on a layer. The SiOCH slab may not be in its lowest form. ", "definitions": "Energies are electronic ones, in eV, with no zero-point term. A binding energy, a top and a reaction energy count from the surface and the molecule apart, and are negative where they lie lower. A reaction's top is its highest saddle, or what stands in for one, and its products may lie higher still. Its barrier is that top above the whole molecule's bound state, as it's given. No barrier was searched between that state and the gas or a path's start, so the desorption barrier is taken as the binding's size. A reaction's values are those of the site where its path was followed, and its product may lie lower at another. A table of the fastest reaction's rates takes each method's own fastest at each temperature. But on a layer each reaction's way in from the gas was followed too, and gives the top where it's the harder step. A star marks what is bound to the surface, and ·H a molecule or ligand that has taken up a hydrogen.", "rates": {"about": "Rates are by transition-state theory, from each named method's energies on r²SCAN+rVV10's structures, with a value for each temperature. The spread is the range of the methods' logarithms. rev-vdW-DF2 and optB88-vdW are close kin, so their agreement shows little. Gases are ideal, with their translation, rigid rotation, symmetry number and spin. Calculated vibrations are r²SCAN+rVV10's harmonic ones, of the whole molecule and of the surface's light atoms that it engages. A small imaginary one counts as real, and any under 50 cm⁻¹ is raised to that. Estimated vibrations come from a rule of ours, which turns a gas's rigid motions into soft vibrations and is fitted to calculated ones, so their prefactors are only typical ones. On 919 calculated states, most of them outside that fit, it misses the free energy's thermal part by 12% on average (about 13-fold in a rate at 280 °C), and by far more with bulky ligands, so it's shifted to match a like calculated state where there is one. Every site is taken to cover 0.2 nm², to match the calculated one, to ignore its neighbours and to trap each molecule that strikes it while it's empty. Desorption follows from that by detailed balance. “At once” marks a constant over kT/h, about 10¹³ s⁻¹, where this theory fails and no spread is given. A reaction's rate is how fast an unreacted site is converted for good, if that were its only reaction. A product can fall back until its by-product leaves, or until a further step uses it up, which is assumed to take a second. Only the time that a site spends unreacted is counted, so a rate can exceed that step's. An H atom that splits off an arriving molecule on a metal is assumed not to return. The rate includes the wait for a molecule, so it can't exceed the collisions, and methods that all reach that limit may still differ on the barrier. Tunnelling, other conformers and a weakly bound molecule's free gliding are left out, so the spread isn't the whole error. These are single steps on an ideal face, and not rates of growth.", "celsius": [150, 250, 350], "pressures_Pa": {"precursor": 10, "inhibitor": 100}}, "surfaces": {"Cu(111)": {"is": "bare Cu(111)", "work_function_eV": {"r²SCAN+rVV10": 4.93}}, "SiOCH": {"is": "methylated amorphous SiO₂ (a model of SiOCH), with 2.8 Si–CH₃ and 1.4 OH per nm²", "note": "This is one patch of 1.5 nm² of one glass, whose sites differ from each other and from other patches'. It has strained small rings, and hollows about 5 Å deep. Its methyls are all on top, where a real low-k film also has them inside, and often pores.", "slab's_band_edges_from_the_vacuum_eV": {"r²SCAN+rVV10": {"highest_filled": -7.73, "lowest_empty": -1.43}, "HSE06-D3(BJ)": {"highest_filled": -8.57, "lowest_empty": -1.24}}}}, "precursor_on_the_clean_surfaces": {"Cu(111)": {"cell": "0.88 nm², 64 atoms before the gas, 4×4 k-points and 510 eV", "whole_molecule": {"held_by": "no bond or hydrogen bond, going by distances", "shortest_distances_Å": {"its H to the face's Cu": 2.29}, "bader_charge_of_the_bound_molecule_e": -0.06, "binding_energy_eV": {"r²SCAN+rVV10": -1.11, "rev-vdW-DF2": -0.88, "optB88-vdW": -1.16, "spread": "0.28 eV (25%)"}, "vibrations": "calculated", "desorption": {"log10_prefactor_per_second_at_250_C": 16.8, "log10_rate_constant_per_second": {"r²SCAN+rVV10": [4.1, 6.6, 8.2], "rev-vdW-DF2": [6.8, 8.8, 10.0], "optB88-vdW": [3.6, 6.1, 7.8], "spread": [3.2, 2.7, 2.2]}}}, "fastest_reaction_by_r²SCAN+rVV10_at_250_C": {"equation": "Ru(EtCp)₂ → C₁₄H₁₇Ru* + H*, by C–H scission", "doubts": ["Some of these results are doubtful; see the notes after them."], "sort": "scission of one of its C–H bonds", "lengths_at_its_top_Å": {"C–H, parting": 1.61}, "bader_charge_of_the_gas's_atoms_at_its_end_e": -0.65, "barrier_eV": {"r²SCAN+rVV10": 1.07, "rev-vdW-DF2": 1.22, "optB88-vdW": 1.33, "spread": "0.26 eV (24%)"}, "top_eV": {"r²SCAN+rVV10": -0.04, "rev-vdW-DF2": 0.34, "optB88-vdW": 0.17, "spread": "0.38 eV"}, "reaction_energy_eV": {"r²SCAN+rVV10": -1.02, "rev-vdW-DF2": -0.47, "optB88-vdW": -0.62, "spread": "0.55 eV (54%)"}, "vibrations": "calculated and estimated", "log10_prefactor_per_second_at_250_C": 12.4, "notes_on_the_results": {"doubts": ["By r²SCAN+rVV10 at 250 °C its H could return within a second, so its rate holds only if that H is carried off.", "On its path the molecule comes near its periodic image, so the values include that contact."]}}, "log10_rate_of_the_fastest_reaction_per_site_per_second": {"r²SCAN+rVV10": [1.4, 1.3, 1.0], "rev-vdW-DF2": [-2.8, -2.4, -2.1], "optB88-vdW": [-1.5, -0.8, -0.7], "spread": [4.2, 3.7, 3.1]}, "other_reactions": [{"equation": "Ru(EtCp)₂ → Ru(EtCp)* + EtCp*", "doubts": ["Its top is the highest structure on the lowest way through all that DFT's search calculated, and may be no true saddle.", "Some of these results are doubtful; see the notes after them."], "r²SCAN+rVV10": {"top_eV": 0.21, "reaction_energy_eV": -0.8}, "notes_on_the_results": {"doubts": ["At 250 °C its product mostly falls back.", "On its path the molecule comes near its periodic image, so the values include that contact."]}}]}, "SiOCH": {"cell": "1.45 nm², 109 atoms before the gas, 1×1 k-points and 540 eV", "whole_molecule": {"held_by": "no bond or hydrogen bond, going by distances", "shortest_distances_Å": {"its C to the face's H": 2.1}, "bader_charge_of_the_bound_molecule_e": 0.03, "binding_energy_eV": {"r²SCAN+rVV10": -0.84, "rev-vdW-DF2": -0.77, "optB88-vdW": -1.1, "HSE06-D3(BJ)": -0.97, "ωB97M-V": -0.9, "spread": "0.33 eV (39%)"}, "vibrations": "calculated", "desorption": {"log10_prefactor_per_second_at_250_C": 17.3, "log10_rate_constant_per_second": {"r²SCAN+rVV10": [8.6, 10.3, 11.4], "rev-vdW-DF2": [9.3, 10.9, 11.9], "optB88-vdW": [5.5, 7.8, 9.3], "HSE06-D3(BJ)": [7.0, 9.0, 10.3], "ωB97M-V": [7.8, 9.6, 10.8], "spread": [3.8, 3.1, 2.6]}}}, "fastest_reaction_by_r²SCAN+rVV10_at_250_C": {"equation": "O–H* + Ru(EtCp)₂ → O–Ru(EtCp)* + EtCpH", "doubts": ["Some of these results are doubtful; see the notes after them."], "sort": "exchange of its EtCp with the face's O–H", "lengths_at_its_top_Å": {"O–H, parting": 1.24, "H–C, forming": 1.35, "Ru–O, forming": 2.17}, "barrier_eV": {"r²SCAN+rVV10": 2.02, "rev-vdW-DF2": 1.98, "optB88-vdW": 1.91, "HSE06-D3(BJ)": 2.21, "ωB97M-V": 2.35, "spread": "0.44 eV (22%)"}, "top_eV": {"r²SCAN+rVV10": 1.18, "rev-vdW-DF2": 1.2, "optB88-vdW": 0.81, "HSE06-D3(BJ)": 1.24, "ωB97M-V": 1.44, "spread": "0.63 eV (53%)"}, "reaction_energy_with_the_by_product_in_the_gas_eV": {"r²SCAN+rVV10": 1.98, "rev-vdW-DF2": 1.89, "optB88-vdW": 1.57, "HSE06-D3(BJ)": 1.96, "ωB97M-V": 2.02, "spread": "0.45 eV (23%)"}, "desorption_barrier_of_the_by_product_eV": {"r²SCAN+rVV10": 1.73, "rev-vdW-DF2": 1.62, "optB88-vdW": 1.71, "HSE06-D3(BJ)": 1.57, "ωB97M-V": 1.57, "spread": "0.16 eV (9%)"}, "vibrations": "calculated", "log10_prefactor_per_second_at_250_C": 12.2, "notes_on_the_results": {"doubts": ["A stretch of its way has no located saddle, and a higher one may lie there."]}}, "log10_rate_of_the_fastest_reaction_per_site_per_second": {"r²SCAN+rVV10": [-18.6, -14.5, -11.5], "rev-vdW-DF2": [-17.8, -13.6, -10.9], "optB88-vdW": [-13.9, -10.6, -8.3], "HSE06-D3(BJ)": [-18.7, -14.3, -11.4], "ωB97M-V": [-19.5, -15.1, -12.5], "spread": [5.6, 4.5, 4.2]}}}, "inhibitor_on_the_clean_surfaces": {"Cu(111)": {"cell": "1.48 nm², 108 atoms before the gas, 3×3 k-points and 540 eV", "whole_molecule": {"held_by": "no bond or hydrogen bond, going by distances", "shortest_distances_Å": {"its O to the face's Cu": 2.24}, "bader_charge_of_the_bound_molecule_e": -0.05, "binding_energy_eV": {"r²SCAN+rVV10": -1.28, "rev-vdW-DF2": -0.89, "optB88-vdW": -1.09, "spread": "0.39 eV (30%)"}, "vibrations": "calculated", "desorption": {"log10_prefactor_per_second_at_250_C": 18.7, "log10_rate_constant_per_second": {"r²SCAN+rVV10": [4.3, 7.1, 8.9], "rev-vdW-DF2": [9.0, 10.9, 12.1], "optB88-vdW": [6.6, 8.9, 10.5], "spread": [4.7, 3.8, 3.2]}}}, "fastest_reaction_by_r²SCAN+rVV10_at_250_C": {"equation": "Si(nPr)(OMe)₃ → C₆H₁₅O₃Si* + H*, by C–H scission", "doubts": ["Some of these results are doubtful; see the notes after them."], "sort": "scission of one of its C–H bonds", "lengths_at_its_top_Å": {"C–H, parting": 1.71}, "bader_charge_of_the_gas's_atoms_at_its_end_e": -0.66, "barrier_eV": {"r²SCAN+rVV10": 1.35, "rev-vdW-DF2": 1.44, "optB88-vdW": 1.56, "spread": "0.21 eV (16%)"}, "top_eV": {"r²SCAN+rVV10": 0.07, "rev-vdW-DF2": 0.55, "optB88-vdW": 0.47, "spread": "0.48 eV"}, "reaction_energy_eV": {"r²SCAN+rVV10": -0.72, "rev-vdW-DF2": -0.12, "optB88-vdW": -0.22, "spread": "0.60 eV (83%)"}, "vibrations": "calculated and estimated", "log10_prefactor_per_second_at_250_C": 12.2, "notes_on_the_results": {"doubts": ["By r²SCAN+rVV10 at 250 °C its H could return within a second, so its rate holds only if that H is carried off.", "Its reaction energy is that of a lower form of the product, to which no way was calculated."]}}, "log10_rate_of_the_fastest_reaction_per_site_per_second": {"r²SCAN+rVV10": [-2.1, -1.2, -1.2], "rev-vdW-DF2": [-6.8, -5.8, -5.1], "optB88-vdW": [-5.9, -5.1, -4.5], "spread": [4.7, 4.6, 3.9]}, "other_reactions": [{"equation": "Si(nPr)(OMe)₃ → Si(nPr)(OMe)₂* + OMe*", "doubts": ["Some of these results are doubtful; see the notes after them."], "r²SCAN+rVV10": {"top_eV": -0.12, "reaction_energy_eV": -0.55}, "notes_on_the_results": {"doubts": ["At 250 °C its product mostly falls back.", "Its reaction energy is that of a lower form of the product, to which no way was calculated."]}}]}, "SiOCH": {"cell": "1.45 nm², 109 atoms before the gas, 1×1 k-points and 540 eV", "whole_molecule": {"held_by": "1 hydrogen bond between its O and the face's H", "shortest_distances_Å": {"its O to the face's H": 1.65}, "bader_charge_of_the_bound_molecule_e": 0.04, "binding_energy_eV": {"r²SCAN+rVV10": -1.0, "rev-vdW-DF2": -0.93, "optB88-vdW": -1.26, "HSE06-D3(BJ)": -1.11, "ωB97M-V": -1.05, "spread": "0.33 eV (33%)"}, "vibrations": "calculated", "desorption": {"log10_prefactor_per_second_at_250_C": 19.6, "log10_rate_constant_per_second": {"r²SCAN+rVV10": [9.0, 11.0, 12.4], "rev-vdW-DF2": [9.8, 11.7, 12.9], "optB88-vdW": [5.8, 8.5, 10.3], "HSE06-D3(BJ)": [7.6, 9.9, 11.5], "ωB97M-V": [8.3, 10.5, 12.0], "spread": [4.0, 3.2, 2.6]}}}, "fastest_reaction_by_r²SCAN+rVV10_at_250_C": {"equation": "O–H* + Si(nPr)(OMe)₃ → O–Si(nPr)(OMe)₂* + MeOH", "doubts": ["Some of these results are doubtful; see the notes after them."], "sort": "exchange of its OMe with the face's O–H", "lengths_at_its_top_Å": {"O–H, parting": 1.46, "Si–O, parting": 1.82, "H–O, forming": 1.04, "Si–O, forming": 2.11}, "barrier_eV": {"r²SCAN+rVV10": 1.19, "rev-vdW-DF2": 1.17, "optB88-vdW": 1.21, "HSE06-D3(BJ)": 1.28, "ωB97M-V": 1.19, "spread": "0.11 eV (9%)"}, "top_eV": {"r²SCAN+rVV10": 0.19, "rev-vdW-DF2": 0.24, "optB88-vdW": -0.05, "HSE06-D3(BJ)": 0.17, "ωB97M-V": 0.14, "spread": "0.29 eV (153%)"}, "reaction_energy_with_the_by_product_in_the_gas_eV": {"r²SCAN+rVV10": -0.67, "rev-vdW-DF2": -0.62, "optB88-vdW": -0.88, "HSE06-D3(BJ)": -0.86, "ωB97M-V": -0.77, "spread": "0.26 eV (39%)"}, "desorption_barrier_of_the_by_product_eV": {"r²SCAN+rVV10": 0.34, "rev-vdW-DF2": 0.3, "optB88-vdW": 0.4, "HSE06-D3(BJ)": 0.33, "ωB97M-V": 0.34, "spread": "0.10 eV (29%)"}, "vibrations": "calculated", "log10_prefactor_per_second_at_250_C": 10.7, "notes_on_the_results": {"doubts": ["One of its bonds parts where no saddle was located, so its saddle is that of another stage."]}}, "log10_rate_of_the_fastest_reaction_per_site_per_second": {"r²SCAN+rVV10": [-6.9, -6.3, -5.9], "rev-vdW-DF2": [-7.5, -6.8, -6.3], "optB88-vdW": [-4.1, -4.0, -4.0], "HSE06-D3(BJ)": [-6.7, -6.1, -5.8], "ωB97M-V": [-6.3, -5.8, -5.5], "spread": [3.4, 2.8, 2.3]}}}, "inhibitor_layers": {"Cu(111)": {"form": "a layer of SiC₆H₁₅O₃ from Si(nPr)(OMe)₃, held by C–Cu and O–Cu bonds (Si(nPr)(OMe)₃ → SiC₆H₁₅O₃* + ½ H₂)", "molecules_in_the_cell": 3, "molecules_per_nm2": 2.0, "height_Å": 6.2, "bonds_to_the_face": {"C–Cu": {"for_each_molecule": 1.0, "mean_Å": 2.05}}, "share_of_the_face_hidden_from_above": 0.94, "widest_opening_from_above_Å": 1.5, "widest_opening_with_one_missing_Å": 4.8, "energy_of_adding_the_first_eV": {"r²SCAN+rVV10": -0.35, "rev-vdW-DF2": 0.07, "optB88-vdW": -0.09, "spread": "0.42 eV (120%)"}, "notes_on_the_results": {"doubts": ["By r²SCAN+rVV10 this form wouldn't be taken up in 100 s at 100 Pa and then stay for a second, between 100 and 300 °C, so the layer may not form.", "At 200 °C, with the inhibitor at 100 Pa and what it gives off at 0.1 Pa, this layer's free energy is about 1.4 eV a cell above that of the clean face, by r²SCAN+rVV10 and a lone molecule's thermal terms. So it would fill only with more of the inhibitor, or less of that gas."]}}, "SiOCH": {"form": "a layer of SiC₅H₁₃O₂ from Si(nPr)(OMe)₃, held by Si–O bonds, in place of some of the face's H (Si(nPr)(OMe)₃ + H* → SiC₅H₁₃O₂* + CH₄O)", "doubts": ["Some of these results are doubtful; see the notes after them."], "molecules_in_the_cell": 1, "molecules_per_nm2": 0.7, "height_Å": 3.7, "bonds_to_the_face": {"Si–O": {"for_each_molecule": 1.0, "mean_Å": 1.63}}, "share_of_the_face_hidden_from_above": 0.32, "widest_opening_from_above_Å": 8.2, "face's_protons_left_in_the_cell": {"O–H": 1}, "energy_of_adding_the_first_eV": {"r²SCAN+rVV10": -0.73, "rev-vdW-DF2": -0.69, "optB88-vdW": -0.93, "HSE06-D3(BJ)": -0.88, "ωB97M-V": -0.81, "spread": "0.24 eV (33%)"}, "notes_on_the_results": {"doubts": ["By r²SCAN+rVV10 this form wouldn't be taken up in 100 s at 100 Pa and then stay for a second, between 100 and 300 °C, so the layer may not form.", "The layer that we call full hides 32% of the face, not counting the face's own groups, and has an opening 8.2 Å wide. Molecules in another form might fill that."]}}}, "precursor_on_a_full_layer": {"Cu(111)": "It wasn't calculated, since this layer isn't shown to stay at any of these temperatures, by any of the methods.", "SiOCH": "It wasn't calculated, since this layer isn't shown to stay at any of these temperatures, by any of the methods."}, "precursor_on_a_layer_with_one_molecule_missing": {"Cu(111)": "It wasn't calculated, since this layer isn't shown to stay at any of these temperatures, by any of the methods.", "SiOCH": "It wasn't calculated, since this layer isn't shown to stay at any of these temperatures, by any of the methods."}, "comparison": {"about": "These are calculated steps on ideal slabs, and no forecast of whether or where a film grows, even where the methods agree. A rule that we built on such steps called 22 of 50 published cases of selective deposition rightly (44%), where always saying “no selectivity” gets 25. What follows comes from the same states as the rates above. The precursor's uptake is how often an empty site gains it for at least a second. Where the bound molecule stays that long, every collision is assumed to count, less any that a calculated saddle before that state turns back. Otherwise it's the collisions times the chance of its likeliest reaction that leaves its central atom there. It has a range where a product can fall back or carry that atom off, or where the whole molecule, if it ignored its neighbours, would fill most sites but leaves within a second, as the further step that uses that state up takes a second or no time. Where r²SCAN+rVV10 has a by-product leave within that second, its calculated exit is the further step, and gives no range. By our own criterion the inhibitor stays where a lone molecule takes the layer's form within 100 s at 100 Pa, and then can't return to the gas within a second. A form that loses an H to a metal, or an acidic one to a bare metallic nitride's N or a metal's adsorbed O (whose hop to the metal is assumed), stays instead unless it's over 0.2 eV uphill in free energy, with that H adsorbed or gone as H₂ at 0.1 Pa, and always where we lack the H's energy. The layer is then taken to be complete, unless heat removes one of its molecules, or takes one over the top of a scission on a metal (other than a β hydrogen's), within a second, which may only thin it, and the precursor then has no rate. Nor has it where a form that wouldn't last crosses such a top, or loses one of two fragments other than H, sooner than it returns to the gas. Otherwise, where no form stays the surface is taken to be clean, though a few molecules may still break there, and where only another form does, whose layer wasn't calculated, the precursor has no rate. A layer is full by our own cut-off on what a further molecule gains, and a missing molecule's site is as it was before the inhibitor came. Further bonds, cross-links and reactions of a molecule's leftover ligands are left out, and only a few sorts of loss were searched. A form that has given off a by-product is assumed not to return, though on a hydroxylated oxide it might, by taking a neighbouring OH's proton.", "the_inhibitor's_fate": {"Cu(111)": {"r²SCAN+rVV10": ["doesn't stay", "doesn't stay", "doesn't stay"], "rev-vdW-DF2": ["doesn't stay", "doesn't stay", "doesn't stay"], "optB88-vdW": ["doesn't stay", "doesn't stay", "doesn't stay"]}, "SiOCH": {"r²SCAN+rVV10": ["reacts too slowly to stay", "reacts too slowly to stay", "reacts too slowly to stay"], "rev-vdW-DF2": ["reacts too slowly to stay", "reacts too slowly to stay", "reacts too slowly to stay"], "optB88-vdW": ["reacts too slowly to stay", "reacts too slowly to stay", "reacts too slowly to stay"], "HSE06-D3(BJ)": ["reacts too slowly to stay", "reacts too slowly to stay", "reacts too slowly to stay"], "ωB97M-V": ["reacts too slowly to stay", "reacts too slowly to stay", "reacts too slowly to stay"]}}, "log10_of_the_precursor's_uptake_on_Cu(111)_over_that_on_SiOCH": {"without the inhibitor": {"r²SCAN+rVV10": ["16.4 to 22.8", 15.8, 12.6], "rev-vdW-DF2": ["12.1 to 15.0", 11.2, 8.9], "optB88-vdW": ["9.4 to 18.1", 9.8, 7.6], "spread": [7.8, 6.0, 5.0]}}, "at_250_C": {"the inhibitor": "By r²SCAN+rVV10, on Cu(111) the inhibitor doesn't stay, and on SiOCH it reacts too slowly to stay.", "without the inhibitor": "By r²SCAN+rVV10, on Cu(111) the precursor is taken up by reacting (Ru(EtCp)₂ → C₁₄H₁₇Ru* + H*, by C–H scission), at about 10^1 s⁻¹. On Cu(111) that holds only if the H that it loses doesn't return. On SiOCH the precursor is taken up by reacting (O–H* + Ru(EtCp)₂ → O–Ru(EtCp)* + EtCpH), at under 10^-10 s⁻¹. On SiOCH part of that reaction's way has no calculated top, so the rate may be too high. Its calculated uptake is at least tenfold faster on Cu(111) by all 3 methods."}}, "run_times": {"about": "Measured hours of all the calculations that this pair draws on, most of which other records share. A card is a GPU.", "programs": ["dft", "dft", "PET-MAD-S 1.6.0", "simple-dftd3 1.7"], "r²SCAN+rVV10": {"core_hours": 1447.18, "card_hours": 0.04}, "rev-vdW-DF2": {"core_hours": 85.44}, "optB88-vdW": {"core_hours": 84.64}, "HSE06-D3(BJ)": {"core_hours": 1.28, "card_hours": 0.07}, "ωB97M-V": {"core_hours": 0.4, "card_hours": 0.17}, "searches, and other runs": {"core_hours": 283.11, "card_hours": 0.12}}}